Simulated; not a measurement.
{"formula": "Sc3CoZn", "space_group": "Fmmm", "property": "a calculation that gave no result", "of": {"calculation": "the spins' linear response", "settings": {"transition": "Néel", "functional": "r2SCAN"}}, "method": {"name": "the spins' linear response, for the crystal as relaxed in r²SCAN", "program": "dft"}, "notes": ["The remaining notes are on the crystal's structure and ground state.", "r²SCAN puts the magnetic metals Cr, Fe and Co too low in energy beside many of their compounds, so one that has been made can seem unstable, most of all where that element is among its competing phases."], "caution": "The crystal's structure or ground state is in some doubt; see the notes after the results.", "structure": {"cell": {"a": 5.789, "b": 8.571, "c": 14.935}, "sites": [["Sc", "8i", 0, 0, 0.1989], ["Sc", "16m", 0, 0.1897, 0.394], ["Co", "8f", 0.25, 0.25, 0.25], ["Zn", "8g", 0.2018, 0, 0]], "relaxed_in": "r²SCAN", "starting_structure": "a calculated one from the Alexandria database"}, "ground_state": {"method": "r²SCAN", "program": "dft", "energy_above_hull_meV_per_atom": 66, "magnetic_order": "antiferromagnetic"}, "notes_on_the_results": {"notes": ["The calculation in r²SCAN gave no ordering temperature. The response couldn't be completed, as happens where a moment dies on the finer mesh or the state is unstable, so there are no values.", "The remaining notes are on the crystal's structure and ground state.", "DFT often gives a metal weak moments that the real one lacks, so this one's may not be real."]}, "run_times": {"this_calculation": ["r²SCAN single point (20 atoms, 48 k-points, spin-polarised, light settings): 37 s on 4 vCPUs (Intel Xeon).", "r²SCAN single point with exchange couplings, stopped by an error (20 atoms, 300 k-points, spin-polarised): 4.7 min on 16 vCPUs (AMD EPYC).", "Together these used 77 vCPU-minutes."]}}